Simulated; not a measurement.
{"reaction": "[Sn(H₂O)₅]²⁺ + C₂H₂N₃⁻ ⇌ [Sn(C₂H₃N₃)(OH)(H₂O)₂]⁺ + 2 H₂O", "what": "Binding of C₂H₂N₃⁻, to give Sn(II) with 1 × 1,2,4-triazole, at a net charge of +1", "ligand": {"name": "1,2,4-triazole", "as_a_neutral_molecule": "C₂H₃N₃", "SMILES_without_its_movable_protons,_and_with_its_donors_numbered": "c1[n:3]c[n-:1][n:2]1"}, "about": "An equilibrium in water at 25 °C and infinite dilution, of the sort that decides what wet etches, cleans and polishes dissolve and keep in solution. A complex here has one central atom, and is given in its lowest form found, with whatever number of bound waters that has. Ions and ligands are crossed to fill series, so many of these species would really precipitate, polymerise or react further, or form too slowly to be seen, and none of that is considered.", "series": ["Binding of C₂H₂N₃⁻, to give M(II) with 1 × 1,2,4-triazole, at a net charge of +1", "Binding of L, with a charge of −1, to give Sn(II) with 1 × L, at a net charge of +1", "Binding of C₂H₂N₃⁻, to give Sn(II) with n × 1,2,4-triazole, at a net charge of +2 − n"], "method": {"solvent": "There are two models of the water, both inside a continuum. The fuller one gives each solute 12 explicit outer waters, beyond any that are bound to its centre. The other has no outer waters. The continuum has no hydrogen bonds, and hydrates small or highly charged ions too weakly, so without outer waters a reaction that neutralises charge is often too favourable by many powers of ten.", "structures": "The learned potential OrbMol-v2, with a cheap continuum and corrections from DFT, searched the number of bound waters, the donors, the protons' places, the shape and the conformation. The lowest forms were then relaxed in B3LYP-D4 by PySCF, in C-PCM water with SMD's radii, with def2-SVP on H to F, def2-TZVP on heavier atoms (less the main groups' f functions), and diffuse functions on N, chalcogens and halogens. They were ranked by their free energy in ωB97M-V, the main method, less 8 kJ/mol for each bound water, which is our estimate of its gain from outer waters. The lowest was given outer waters, as were any close second and any likely form with one or two more bound waters, which may last only among outer ones. The lowest of those was then taken, by that method and the potential's vibrations, or by DFT's own where those were in doubt. It's used in every method. The model with no outer waters uses the form from which that cluster was begun, which needn't be its own lowest. Except under its clusters, a species is described below as it is with no outer waters.", "outer_waters": "The learned potential searched about 250 arrangements of the outer waters on that form, and B3LYP-D4 relaxed the whole of the likeliest cluster in which the solute keeps its protons and ligands. Its vibrations are from one-sided differences of DFT's forces, less the potential's estimate of their anharmonic error. A solute X has the chemical potential of X(H₂O)₁₂, less that of (H₂O)₁₂ at a twelfth of the liquid's concentration. One minimum so stands for the liquid's many arrangements. Bound waters may come off as it relaxes, which leaves more than 12 outer ones, and those further ones are subtracted at water's own chemical potential. The solute's conformation isn't searched again among the waters, so it may keep an inner hydrogen bond that they would really open. A free ligand, or an ion with only water's ligands, usually has the mean of two or three independent searches. Any CCSD(T) value with outer waters is ωB97M-V's, plus what CCSD(T) changes in the reaction without them, in which each proton is for this counted as H₃O⁺ less H₂O. There is none if a species has another form among the waters.", "free_energies": "All methods share the terms for nuclear motion: a rigid rotor with B3LYP-D4's unscaled harmonic vibrations, from differences of its forces, with Grimme's free-rotor entropy for modes under about 100 cm⁻¹. Small imaginary wavenumbers, which waters' nearly free turns often give, count as real. The terms include the spin's multiplicity and the symmetry number, which for a complex and its clusters is that of its donors on the nearest ideal polyhedron, halved if it's chiral and its ligand isn't. A linear complex has the whole molecule's, if that is larger. Other forms, conformers and orbital degeneracy aren't counted. Solutes are at 1 mol/L, and water is the pure liquid.", "further_searches": "The outer waters of [Sn(H₂O)₅]²⁺ were searched three more times than usual, since its first result was in doubt, and it has the mean of the clusters that are given below.", "energies": "Final energies are single points by PySCF, in the def2-TZVPD basis with density fitting, in SMD's continuum of water at 25 °C, with SMD18's radii for Br and I and at least 2 Å for each metal. Elements past Kr have def2's scalar-relativistic core potentials, and there is no other relativity, no spin–orbit coupling and no counterpoise correction. The second continuum is C-PCM, with 1.2 times the van der Waals radii (1.32 Å for H, and at least 2.4 Å for metals) and no surface tensions. The values in a vacuum are on the same structures. There most ions with two or more negative charges don't bind their last electrons, which only the basis holds in. CCSD(T) is a composite estimate of its basis limit in a vacuum, with ωB97M-V's solvation energy added: Hartree–Fock in quadruple zeta, MP2's correlation extrapolated from triple and quadruple zeta (both by PySCF), and Psi4's DLPNO-CCSD(T) less its local MP2 in triple zeta, with its normal cut-offs, but for a tight one on pairs and looser ones on triples. The bases are jun-cc-pV(n+d)Z for H, B to F and Al to Cl, cc-pwCVnZ for the d block, and aug-cc-pwCVnZ less its highest diffuse shell for the heavier p block, with core potentials from Cu on. The d block's outer cores and the heavier p block's d shells are correlated, and other cores are frozen. On 14 small reactions of ours, the local approximation was 0.014 eV (0.6% of their mean size) from canonical CCSD(T) on average, and at most 0.04 eV (3%), and bound every complex a little too weakly.", "water": "With outer waters, a water molecule's chemical potential is the step from (H₂O)₁₂ to (H₂O)₁₃, by the means of about 16 searches of each. Without them, it's that of one molecule in the continuum, at 55.34 mol/L.", "properties": "Charges, spins and Wiberg's bond orders are of ωB97M-V's orbitals in SMD, in intrinsic atomic orbitals that are built on the free atoms' Hartree–Fock orbitals. The frontier levels are that calculation's too, where the lowest empty one is often a diffuse state, and the dipole is about the centre of mass.", "tests": "Of 464 species that were searched again with twice the starts, 13 came out over 14 kJ/mol lower with outer waters, which is 2.5 powers of ten in a constant, and 13 as much higher. The largest fall was 25 kJ/mol. Of 925 searches of outer waters on ions that had several, 1 ended over 25 kJ/mol above their middle one, or the lower of two. Such a stray is left out, but wouldn't be noticed in a complex with a ligand, which nearly always has only one. In 189 reactions with no outer waters, ωB97M-V/def2-QZVPPD was 2.9 kJ/mol from the main method on average (4.2% of their free energies' mean size). In 189 reactions with no outer waters, ωB97M-V by Psi4 was 0.9 kJ/mol from the main method on average (1.3% of their free energies' mean size).", "runs": "The runs below include those on rival forms, whose warnings needn't apply to the forms that are used."}, "results": [{"model": "with 12 outer waters", "equation": "[Sn(H₂O)₅]²⁺ + C₂H₂N₃⁻ ⇌ [Sn(C₂H₃N₃)(OH)(H₂O)₂]⁺ + 2 H₂O", "known_error": "Against 553 binding constants that were measured, or follow from measured constants, ωB97M-V's values with 12 outer waters were 2.5 powers of ten off on average (50% of their mean size), with a mean error of +1.8. The other methods' average misses were: PBE0-D3(BJ) 3.3, r²SCAN-D4 2.9, CCSD(T) 2.5 (on 131). Between like-charged cases that differ only in the ion or the ligand, the 2741 changes were off by 67% of their measured mean size, and 92% of the 1754 of a power of ten or more had the right sign. Within one oxidation state, the 2708 changes were off by 67% of their measured mean size, and 92% of the 1736 of a power of ten or more had the right sign. The check of ωB97M-V, whose marks were 2 powers of ten, 50% and 85%, was missed. For the 270 with a ligand that we class, like this one, as binding by one donor, the mean error was +0.3, with a standard deviation of 1.9. For the 137 with this case's charges, the mean error was +1.3, with a standard deviation of 2.0. For the 15 with this ion, the mean error was +0.1, with a standard deviation of 3.9. Too few have this ligand to give an error for those.", "scatter": "Independent searches of one solute's outer waters scatter by about 6 kJ/mol, which here is a standard deviation of about 1.3 in the value.", "log₁₀ K of binding": {"ωB97M-V": 10.0, "PBE0-D3(BJ)": 10.6, "r²SCAN-D4": 10.2, "CCSD(T)": 11.5}, "agreement": "The 4 methods agree in sign, and span 1.5, or 15% of ωB97M-V's value. They share the structures and the model of the water, whose errors aren't in that spread."}, {"model": "with no outer waters", "equation": "[Sn(H₂O)₅]²⁺ + C₂H₂N₃⁻ ⇌ [Sn(C₂H₃N₃)(OH)(H₂O)₂]⁺ + 2 H₂O", "known_error": "Against 553 binding constants that were measured, or follow from measured constants, ωB97M-V's values with no outer waters were 9.3 powers of ten off on average (185% of their mean size), with a mean error of +9.3. The other methods' average misses were: PBE0-D3(BJ) 10.0, r²SCAN-D4 10.1, LC-ωPBE-D3(BJ) 10.4, CCSD(T) 9.1 (on 188). Between like-charged cases that differ only in the ion or the ligand, the 2741 changes were off by 121% of their measured mean size, and 93% of the 1754 of a power of ten or more had the right sign. Within one oxidation state, the 2708 changes were off by 120% of their measured mean size, and 93% of the 1736 of a power of ten or more had the right sign. The check of ωB97M-V, whose marks were 2 powers of ten, 50% and 85%, was missed. For the 270 with a ligand that we class, like this one, as binding by one donor, the mean error was +6.9, with a standard deviation of 5.1. For the 137 with this case's charges, the mean error was +7.7, with a standard deviation of 4.2. For the 15 with this ion, the mean error was +10.8, with a standard deviation of 7.8. Too few have this ligand to give an error for those.", "log₁₀ K of binding": {"ωB97M-V": 15.2, "PBE0-D3(BJ)": 16.4, "r²SCAN-D4": 15.9, "LC-ωPBE-D3(BJ)": 18.2, "CCSD(T)": 16.7}, "agreement": "The 5 methods agree in sign, and span 3.0, or 20% of ωB97M-V's value. They share the structures and the model of the water, whose errors aren't in that spread.", "in_another_continuum": {"ωB97M-V in C-PCM": 21.0}}], "free_energy's_parts_kJ_per_mol": {"ωB97M-V energy in a vacuum": -926.0, "ωB97M-V SMD solvation": 841.3, "B3LYP-D4 nuclear motion, with spin and symmetry": -2.1, "total with no outer waters": -86.8, "ωB97M-V change to the model with outer waters": 29.5, "total with 12 outer waters": -57.3}, "species": [{"species": "[Sn(H₂O)₅]²⁺", "spin": "singlet", "coordination_number": 5, "shape": "irregular, and nearest to square pyramidal", "bonds_to_the_centre": [{"donor": "H₂O", "B3LYP-D4_lengths_Å": [2.319, 2.481, 2.482, 2.491, 2.507], "ωB97M-V_bond_orders": [0.33, 0.26, 0.25, 0.25, 0.25]}], "ωB97M-V_charges_e": {"Sn": 1.26, "H₂O, on average": 0.15}, "most_positive_proton": {"on": "O", "ωB97M-V_charge_e": 0.44, "B3LYP-D4_bond_length_Å": 0.973}, "ωB97M-V_levels_eV": {"highest filled": -10.221, "lowest empty": 0.489}, "ωB97M-V_dipole_D": 5.11, "ωB97M-V_SMD_solvation_energy_kJ_per_mol": -917.5, "CCSD_T1_diagnostic": 0.0118, "B3LYP-D4_zero_point_energy_kJ_per_mol": 315.7, "symmetry_number": 4, "searched": {"relaxations by the learned potential": 264, "constitutions ranked by DFT": 10, "forms that DFT began to relax": 6}, "other_forms": [{"form": "[Sn(H₂O)₆]²⁺", "spin": "singlet", "shape": "pentagonal pyramidal", "donors": {"H₂O": 6}, "free_energy_above_it_with_no_outer_waters_kJ_per_mol": {"ωB97M-V": 6.6, "PBE0-D3(BJ)": 8.4, "r²SCAN-D4": 5.4, "LC-ωPBE-D3(BJ)": 10.0}}, {"form": "[Sn(H₂O)₄]²⁺", "spin": "singlet", "shape": "seesaw", "donors": {"H₂O": 4}, "free_energy_above_it_with_no_outer_waters_kJ_per_mol": {"ωB97M-V": 3.4, "PBE0-D3(BJ)": 4.0, "r²SCAN-D4": 6.8, "LC-ωPBE-D3(BJ)": -0.4}}], "forms_compared_with_outer_waters": {"about": "Each is from its own search, and as DFT left it. Their free energies are by ωB97M-V and the learned potential's vibrations, and are unsure by about 10 kJ/mol. ", "forms": [{"form": "[Sn(H₂O)₅]²⁺", "spin": "singlet", "shape": "square pyramidal", "donors": {"H₂O": 5}, "free_energy_kJ_per_mol": 0}, {"form": "[Sn(H₂O)₆]²⁺", "spin": "singlet", "shape": "pentagonal pyramidal", "donors": {"H₂O": 6}}]}, "its_clusters_with_outer_waters": [{"hydrogen_bonds_given_to_the_outer_waters": 8, "hydrogen_bonds_taken_from_them": 2, "ωB97M-V_charge_on_them_e": 0.56, "B3LYP-D4_bonds_to_the_centre_Å": {"H₂O": [2.218, 2.295, 2.387, 2.653, 2.821]}, "ωB97M-V_chemical_potential_less_that_with_no_outer_waters_kJ_per_mol": -32.2}, {"hydrogen_bonds_given_to_the_outer_waters": 9, "hydrogen_bonds_taken_from_them": 3, "ωB97M-V_charge_on_them_e": 0.55, "B3LYP-D4_bonds_to_the_centre_Å": {"H₂O": [2.281, 2.332, 2.442, 2.587, 2.758]}, "ωB97M-V_chemical_potential_less_that_with_no_outer_waters_kJ_per_mol": -6.0}, {"hydrogen_bonds_given_to_the_outer_waters": 9, "hydrogen_bonds_taken_from_them": 2, "ωB97M-V_charge_on_them_e": 0.58, "B3LYP-D4_bonds_to_the_centre_Å": {"H₂O": [2.224, 2.322, 2.39, 2.698, 2.752]}, "ωB97M-V_chemical_potential_less_that_with_no_outer_waters_kJ_per_mol": -17.1}, {"hydrogen_bonds_given_to_the_outer_waters": 10, "hydrogen_bonds_taken_from_them": 2, "ωB97M-V_charge_on_them_e": 0.6, "B3LYP-D4_bonds_to_the_centre_Å": {"H₂O": [2.259, 2.321, 2.441, 2.565, 2.777]}, "ωB97M-V_chemical_potential_less_that_with_no_outer_waters_kJ_per_mol": -20.9}, {"hydrogen_bonds_given_to_the_outer_waters": 10, "hydrogen_bonds_taken_from_them": 2, "ωB97M-V_charge_on_them_e": 0.63, "B3LYP-D4_bonds_to_the_centre_Å": {"H₂O": [2.229, 2.364, 2.514, 2.525, 2.742]}, "ωB97M-V_chemical_potential_less_that_with_no_outer_waters_kJ_per_mol": -21.6}]}, {"species": "C₂H₂N₃⁻", "spin": "singlet", "ωB97M-V_most_negative_donor's_charge_e": -0.59, "ωB97M-V_levels_eV": {"highest filled": -8.718, "lowest empty": 1.542}, "ωB97M-V_dipole_D": 2.23, "ωB97M-V_SMD_solvation_energy_kJ_per_mol": -270.0, "CCSD_T1_diagnostic": 0.0133, "B3LYP-D4_zero_point_energy_kJ_per_mol": 122.0, "symmetry_number": 2, "searched": {"relaxations by the learned potential": 132, "constitutions ranked by DFT": 1, "forms that DFT began to relax": 1}, "its_clusters_with_outer_waters": [{"hydrogen_bonds_given_to_the_outer_waters": 0, "hydrogen_bonds_taken_from_them": 5, "ωB97M-V_charge_on_them_e": -0.41, "ωB97M-V_chemical_potential_less_that_with_no_outer_waters_kJ_per_mol": -3.3}, {"hydrogen_bonds_given_to_the_outer_waters": 0, "hydrogen_bonds_taken_from_them": 5, "ωB97M-V_charge_on_them_e": -0.39, "ωB97M-V_chemical_potential_less_that_with_no_outer_waters_kJ_per_mol": -5.6}, {"hydrogen_bonds_given_to_the_outer_waters": 0, "hydrogen_bonds_taken_from_them": 5, "ωB97M-V_charge_on_them_e": -0.4, "ωB97M-V_chemical_potential_less_that_with_no_outer_waters_kJ_per_mol": -9.1}]}, {"species": "[Sn(C₂H₃N₃)(OH)(H₂O)₂]⁺", "spin": "singlet", "coordination_number": 4, "shape": "distorted seesaw", "bonds_to_the_centre": [{"donor": "ring N (like atom 1) of C₂H₃N₃", "B3LYP-D4_lengths_Å": [2.382], "ωB97M-V_bond_orders": [0.39]}, {"donor": "OH", "B3LYP-D4_lengths_Å": [2.076], "ωB97M-V_bond_orders": [0.65]}, {"donor": "H₂O", "B3LYP-D4_lengths_Å": [2.511, 2.523], "ωB97M-V_bond_orders": [0.23, 0.24]}], "ωB97M-V_charges_e": {"Sn": 1.11, "C₂H₃N₃": 0.31, "OH": -0.61, "H₂O, on average": 0.1}, "the_ligands'_movable_protons_are_on": {"ring N (like atom 3)": 1}, "most_positive_proton": {"on": "O", "ωB97M-V_charge_e": 0.43, "B3LYP-D4_bond_length_Å": 0.972}, "ωB97M-V_levels_eV": {"highest filled": -9.411, "lowest empty": 0.724}, "ωB97M-V_dipole_D": 10.12, "ωB97M-V_SMD_solvation_energy_kJ_per_mol": -284.6, "CCSD_T1_diagnostic": 0.0144, "B3LYP-D4_zero_point_energy_kJ_per_mol": 320.8, "symmetry_number": 1, "searched": {"relaxations by the learned potential": 176, "constitutions ranked by DFT": 29, "forms that DFT began to relax": 9}, "other_forms": [{"form": "[Sn(C₂H₃N₃)(OH)(H₂O)]⁺", "spin": "singlet", "shape": "trigonal pyramidal", "donors": {"ring N (like atom 3) of C₂H₃N₃": 1, "OH": 1, "H₂O": 1}, "the_ligands'_movable_protons_are_on": {"ring N (like atom 1)": 1}, "free_energy_above_it_with_no_outer_waters_kJ_per_mol": {"ωB97M-V": -6.9, "PBE0-D3(BJ)": -6.1, "r²SCAN-D4": -2.9, "LC-ωPBE-D3(BJ)": -10.5}}, {"form": "[Sn(C₂H₃N₃)(OH)(H₂O)₃]⁺", "spin": "singlet", "shape": "square pyramidal", "donors": {"ring N (like atom 1) of C₂H₃N₃": 1, "OH": 1, "H₂O": 3}, "the_ligands'_movable_protons_are_on": {"ring N (like atom 3)": 1}, "free_energy_above_it_with_no_outer_waters_kJ_per_mol": {"ωB97M-V": 11.9, "PBE0-D3(BJ)": 12.5, "r²SCAN-D4": 11.2, "LC-ωPBE-D3(BJ)": 14.8}}], "B3LYP-D4_harmonic_wavenumbers_cm⁻¹": "47 62 85 93 108 122 140 144 160 177 188 206 239 376 397 472 501 513 628 667 702 752 813 882 907 981 991 1069 1128 1152 1226 1346 1443 1541 1568 1570 1586 3287 3298 3347 3577 3739 3790 3791 3820", "B3LYP-D4_atoms_Å": "Sn 0.000 0.000 0.000; C -2.950 3.129 -1.046; N -3.568 2.775 0.114; C -2.824 1.787 0.658; N -1.799 1.555 -0.136; N -1.876 2.396 -1.212; H -3.310 3.905 -1.719; H -3.044 1.280 1.595; O 1.211 1.519 0.731; O -0.837 0.111 2.365; O 0.339 1.198 -2.194; H -0.438 1.814 -2.177; H 1.713 1.949 0.021; H -0.562 -0.662 2.886; H -4.425 3.174 0.499; H 0.188 0.607 -2.950; H -0.485 0.880 2.845", "forms_compared_with_outer_waters": {"about": "Each is from its own search, and as DFT left it. Their free energies are by ωB97M-V and the learned potential's vibrations, and are unsure by about 10 kJ/mol. ", "forms": [{"form": "[Sn(C₂H₃N₃)(OH)(H₂O)₂]⁺", "spin": "singlet", "shape": "seesaw", "donors": {"ring N (like atom 1) of C₂H₃N₃": 1, "OH": 1, "H₂O": 2}, "the_ligands'_movable_protons_are_on": {"ring N (like atom 3)": 1}, "free_energy_kJ_per_mol": 0}, {"form": "[Sn(C₂H₃N₃)(OH)(H₂O)₃]⁺", "spin": "singlet", "shape": "square pyramidal", "donors": {"ring N (like atom 1) of C₂H₃N₃": 1, "OH": 1, "H₂O": 3}, "the_ligands'_movable_protons_are_on": {"ring N (like atom 3)": 1}, "free_energy_kJ_per_mol": 2}, {"form": "[Sn(C₂H₃N₃)(OH)(H₂O)]⁺", "spin": "singlet", "shape": "trigonal pyramidal", "donors": {"ring N (like atom 3) of C₂H₃N₃": 1, "OH": 1, "H₂O": 1}, "the_ligands'_movable_protons_are_on": {"ring N (like atom 1)": 1}, "free_energy_kJ_per_mol": 8}]}, "its_clusters_with_outer_waters": [{"hydrogen_bonds_given_to_the_outer_waters": 6, "hydrogen_bonds_taken_from_them": 4, "ωB97M-V_charge_on_them_e": 0.08, "B3LYP-D4_bonds_to_the_centre_Å": {"ring N (like atom 1) of C₂H₃N₃": [2.304], "OH": [2.093], "H₂O": [2.495, 2.581]}, "ωB97M-V_chemical_potential_less_that_with_no_outer_waters_kJ_per_mol": -14.1}], "the_first_cluster's_B3LYP-D4_atoms_Å": "Sn 0.000 0.000 0.000; C -4.257 0.924 -0.177; N -3.879 2.135 0.313; C -2.542 2.072 0.466; N -2.129 0.878 0.083; N -3.208 0.146 -0.322; H -5.284 0.654 -0.412; H -1.916 2.877 0.841; O 0.611 1.872 -0.708; O 0.054 1.201 2.186; O -0.769 -0.135 -2.460; H -1.279 -0.975 -2.522; H 1.368 1.837 -1.329; H 0.716 0.751 2.768; H -4.489 2.967 0.536; H 0.086 -0.228 -2.950; H 0.393 2.115 2.045; O -2.608 -2.098 -1.933; H -3.322 -2.251 -2.570; H -2.939 -1.379 -1.339; O -3.298 6.101 1.412; H -3.482 7.010 1.130; H -2.455 5.856 0.952; O 1.104 3.623 1.169; H 0.929 2.980 0.418; H 0.464 4.345 0.997; O -2.478 1.919 -3.244; H -3.348 1.702 -2.877; H -1.897 1.165 -2.984; O -0.869 3.722 -1.909; H -0.350 3.006 -1.442; H -1.581 3.221 -2.370; O -5.319 4.375 0.868; H -5.853 4.306 1.674; H -4.610 5.039 1.080; O 1.122 4.157 -3.741; H 1.413 5.080 -3.689; H 0.362 4.087 -3.109; O 3.592 3.658 -0.175; H 2.767 3.789 0.346; H 3.934 4.551 -0.334; O -0.926 5.421 0.208; H -0.512 6.241 -0.103; H -1.011 4.852 -0.602; O 1.880 -0.094 3.747; H 1.496 -0.463 4.558; H 2.244 -0.862 3.279; O 2.781 2.323 -2.507; H 3.156 2.781 -1.719; H 2.260 3.017 -2.979; O 1.732 -0.066 -3.551; H 2.292 -0.820 -3.313; H 2.162 0.713 -3.131"}], "run_times": ["a search by a learned potential (OrbMol-v2, with a cheap continuum), with single points by B3LYP-D4 in C-PCM water in PySCF, 3 runs (3 to 19 atoms): 18 to 232 s each on 8 vCPUs (AMD EPYC).", "relaxation of the likeliest forms by B3LYP-D4 in C-PCM water, in PySCF, 3 runs (13 to 20 atoms): 118 to 643 s each on 8 vCPUs (AMD EPYC, Intel Xeon).", "a search by a learned potential (OrbMol-v2, with a cheap continuum), with single points and forces by B3LYP-D4 in C-PCM water in PySCF, 2 runs (19 to 20 atoms): 189 to 928 s each on 8 vCPUs (AMD EPYC).", "relaxation of the likeliest forms by B3LYP-D4 in C-PCM water, in PySCF, 2 runs (3 to 7 atoms): 17 to 32 s each on 4 vCPUs (AMD EPYC).", "vibrations by B3LYP-D4 in C-PCM water, in PySCF, 3 runs (3 to 13 atoms): 5 to 442 s each on 4 vCPUs (AMD EPYC).", "def2-TZVPD single points in PySCF, in four functionals in SMD water, and in ωB97M-V also in C-PCM and a vacuum, 10 runs (3 to 20 atoms): 11 to 531 s each on 4 vCPUs (AMD EPYC, Intel Xeon).", "vibrations by B3LYP-D4 in C-PCM water, in PySCF, 5 runs (14 to 20 atoms): 189 to 443 s each on 16 vCPUs (AMD EPYC, Intel Xeon).", "a search of outer waters by a learned potential (OrbMol-v2, with a cheap continuum), 14 runs (43 to 56 atoms): 580 to 1,226 s each on 32 vCPUs (AMD EPYC, Intel Xeon).", "relaxation with outer waters by B3LYP-D4 in C-PCM water, in PySCF, 14 runs (43 to 56 atoms): 406 to 1,214 s each on 16 vCPUs (AMD EPYC, Intel Xeon).", "def2-TZVPD single points in PySCF, in three functionals in SMD water, 12 runs (43 to 55 atoms): 516 to 1,218 s each on 16 vCPUs (AMD EPYC, Intel Xeon).", "vibrations with outer waters by B3LYP-D4 in C-PCM water, in PySCF, 15 runs (43 to 53 atoms): 1,155 to 1,856 s each on 32 vCPUs (AMD EPYC, Intel Xeon).", "a search for forms with more bound waters by a learned potential (OrbMol-v2, with a cheap continuum), with single points by B3LYP-D4 in C-PCM water in PySCF (20 atoms): 50 s on 8 vCPUs (Intel Xeon).", "def2-TZVPD single points in PySCF, in three functionals in SMD water, 2 runs (56 atoms): 872 to 1,030 s each on 32 vCPUs (AMD EPYC, Intel Xeon)."]}